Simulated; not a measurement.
{"formula": "AgCdF4", "space_group": "I4/mcm", "property": "refractive index and optical absorption", "method": {"name": "r²SCAN by independent particles, moved to HSE06's gap, without excitons, local fields, phonons or spin–orbit coupling", "program": "dft", "known_error": "We have no test on magnets, and in our tests on 54 other crystals with direct gaps over 1.2 eV, it missed the refractive index measured below the gap by 3% on average."}, "notes": ["The onsets share the error of HSE06's gap. We have no test on such magnets, and in our tests on 44 magnetic insulators of 3d metals HSE06 missed the measured gap by 0.7 eV on average.", "The remaining notes are on the crystal's structure and ground state.", "r²SCAN can choose the wrong magnetic order, or give one to a crystal that really has none."], "caution": "Some of these results are doubtful; see the notes after them.", "structure": {"cell": {"a": 5.433, "c": 10.856}, "sites": [["Ag", "4d", 0, 0.5, 0], ["Cd", "4a", 0, 0, 0.25], ["F", "16l", 0.1983, 0.6983, 0.1335]], "relaxed_in": "r²SCAN", "starting_structure": "a calculated one, made by putting other elements into a structure from the Materials Project or the Crystallography Open Database and relaxing it with the learned potential PET-OMat"}, "values": {"refractive_index_at_long_wavelengths": 1.72, "electronic_permittivity": 2.96, "refractive_index_at_589_nm": 1.78, "refractive_index_at_589_nm_by_polarisation": {"across c": 1.72, "along c": 1.88}, "birefringence_at_long_wavelengths": 0.113, "birefringence_at_589_nm": 0.156, "abbe_number": 12, "onset_of_direct_absorption_at_1_per_μm_eV": 3.13, "onset_above_band_gap_eV": 0.01, "onset_of_direct_absorption_at_10_per_μm_eV": 3.14, "direct_absorption_at_589_nm_per_μm": 0, "efficiency_of_an_ideal_solar_cell_0.5_μm_thick_by_direct_absorption_percent": 1.4}, "ground_state": {"method": "r²SCAN", "program": "dft", "energy_above_hull_meV_per_atom": 0, "magnetic_order": "antiferromagnetic"}, "notes_on_the_results": {"notes": ["Every transition is moved up by 1.76 eV, which makes the least direct gap 3.13 eV, as in HSE06. That is also its band gap, to within 0.02 eV.", "The transition across r²SCAN's least direct gap is forbidden or nearly so: its Kane energy 2|p|²/m is under 0.01 eV. The first transition at that point whose mean Kane energy is 1 eV or more lies 2.58 eV higher. But absorption is strong just above that gap, so the transition across the least direct gap doesn't describe the edge.", "Up to 10 eV, the mean ε₂, smoothed by 0.1 eV, has peaks of 0.30 at 4.0 eV, 3.0 at 5.1 eV and 3.1 at 5.8 eV.", "Sunlight (AM1.5G) offers 1.3 mA/cm² above the band gap of 3.12 eV, of which a film 500 nm thick on a mirror, with no reflection at its front, absorbs 0.6. With only the radiative loss of a perfect absorber with that gap, a film's efficiency would be 1.4%. That is as uncertain as the absorption near the edge.", "The shift exceeds the gap that it corrects, so the strength of the absorption near the edge is uncertain. Where that absorption is strong, the index is uncertain too, even at long wavelengths. In a magnet one shift for all transitions is crude, and those within an ion's own shell, which colour many such crystals, are missing.", "The remaining notes are on the crystal's structure and ground state.", "Without a U, the gap in r²SCAN of a compound with moments on an open d shell can be several times too narrow."]}, "run_times": {"this_property": ["HSE06 single point with band energies (24 atoms, 32 k-points, bands at 1 k-point, spin-polarised): 40 s on 16 vCPUs (Intel Xeon).", "r²SCAN single point with independent-particle optics (24 atoms, 128 k-points, 204 bands, k·p interpolation between the k-points, spin-polarised): 74 s on 16 vCPUs (Intel Xeon).", "r²SCAN single point with independent-particle optics (24 atoms, 128 k-points, 1 k-point for the optics, 31 empty bands, spin-polarised): 15 s on 16 vCPUs (Intel Xeon).", "Together these used 34 vCPU-minutes."]}}